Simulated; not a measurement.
{"material": "ScRu3C", "structure_type": "space group Pm-3m", "space_group": "Pm-3m (221)", "method": "Plane-wave PAW DFT, on a perfect, fully ordered crystal. r²SCAN, PBEsol and RPBE each relaxed it at 0 K within its space group, and searched its primitive cell for a lower electronic or magnetic state. Each keeps its own lattice. The main method is r²SCAN, whose lattice and moments any further method takes, with no such search. Spin–orbit coupling is left out unless it's named. The linearised Boltzmann equation was solved with harmonic phonons and their couplings from density-functional perturbation theory. It leaves out thermal expansion, anharmonicity, defects, and scattering by other electrons or by spins. A mean resistivity is that of the mean conductivity. A mean free path is the Fermi surface's ρλ over the resistivity, unless it's weighted by the current.", "lab_check": "This method missed its lab check. At room temperature the main method differed from the measured phonon-limited resistivities of 10 compounds by a factor of 1.6 on average (7 too low). Studies of one compound can differ by 70%. It differed from 16 less certain values, most of which include defects' resistance, by a factor of 1.9 on average (15 too low).", "conventional_cell_by_method": {"r²SCAN": {"a_A": 4.056}, "PBEsol": {"a_A": 4.0324}, "RPBE": {"a_A": 4.0983}}, "primitive_cell_in_r²SCAN": {"vectors_A": [[4.056, 0.0, 0.0], [0.0, 4.056, 0.0], [0.0, 0.0, 4.056]], "fractional_sites": [["Sc", 0.0, 0.0, 0.0], ["Ru", 0.0, 0.5, 0.5], ["Ru", 0.5, 0.0, 0.5], ["Ru", 0.5, 0.5, 0.0], ["C", 0.5, 0.5, 0.5]]}, "by_method": {"r²SCAN": {"resistivity_uohm_cm": {"295 K": 12.9, "373 K": 17.2, "673 K": 34.3}, "at_295_K": {"mean_free_path_nm": 10.1, "current_weighted_mean_free_path_nm": 12.3}, "on_the_0_K_Fermi_surface": {"electron_phonon_coupling": 0.207, "transport_coupling": 0.232, "log_mean_phonon_meV": 22.3, "squared_plasma_energy_eV2": 19.0}}, "PBEsol": {"resistivity_uohm_cm": {"295 K": 17.1, "373 K": 22.7, "673 K": 42.7}, "at_295_K": {"mean_free_path_nm": 7.09, "current_weighted_mean_free_path_nm": 9.03}, "on_the_0_K_Fermi_surface": {"electron_phonon_coupling": 0.265, "transport_coupling": 0.262, "log_mean_phonon_meV": 21.0, "squared_plasma_energy_eV2": 17.6}}, "RPBE": {"resistivity_uohm_cm": {"295 K": 19.2, "373 K": 24.9, "673 K": 45.8}, "at_295_K": {"mean_free_path_nm": 6.51, "current_weighted_mean_free_path_nm": 8.33}, "on_the_0_K_Fermi_surface": {"electron_phonon_coupling": 0.325, "transport_coupling": 0.314, "log_mean_phonon_meV": 19.7, "squared_plasma_energy_eV2": 16.2}}, "r²SCAN with spin–orbit coupling": {"resistivity_uohm_cm": {"295 K": 13.5, "373 K": 18.0, "673 K": 36.0}, "at_295_K": {"mean_free_path_nm": 9.67, "current_weighted_mean_free_path_nm": 11.8}, "on_the_0_K_Fermi_surface": {"electron_phonon_coupling": 0.211, "transport_coupling": 0.234, "log_mean_phonon_meV": 22.3, "squared_plasma_energy_eV2": 18.5}}}, "mean_resistivity_at_295_K": {"range_across_methods_as_percent_of_their_mean": 40.0, "over_copper's_in_the_same_functional": {"r²SCAN": 7.8, "PBEsol": 10.5, "RPBE": 10.3, "r²SCAN with spin–orbit coupling": 8.17}}, "convergence_in_r²SCAN_at_295_K": {"meshes": {"electrons": [16, 16, 16], "phonons": [4, 4, 4], "scattering": [16, 16, 16]}, "compared_with": "only a scattering mesh of half the divisions", "largest_change_of_the_resistivity_along_an_axis_percent": -0.2}, "run_times": ["r²SCAN relaxation of the crystal, with a search for lower electronic states, in the DFT code (5 atoms): 19 s on 32 vCPUs (AMD EPYC).", "PBEsol relaxation of the crystal, with a search for lower electronic states, in the DFT code (5 atoms): 22 s on 32 vCPUs (Intel Xeon).", "RPBE relaxation of the crystal, with a search for lower electronic states, in the DFT code (5 atoms): 17 s on 32 vCPUs (AMD EPYC).", "r²SCAN phonons and phonon-limited resistivity, in the DFT code (5 atoms): 47 s on one H100.", "PBEsol phonons and phonon-limited resistivity, in the DFT code, 2 runs (5 atoms): 227 to 547 s each on 32 vCPUs (AMD EPYC, AMD EPYC 9755).", "RPBE phonons and phonon-limited resistivity, in the DFT code (5 atoms): 445 s on 32 vCPUs (AMD EPYC 9755).", "r²SCAN with spin–orbit coupling phonons and phonon-limited resistivity, in the DFT code, 2 runs (5 atoms): 2,483 to 3,016 s each on 32 vCPUs (Intel Xeon).", "r²SCAN phonons and phonon-limited resistivity, in the DFT code (5 atoms): 1,054 s on 32 vCPUs (AMD EPYC 9755).", "RPBE phonons and phonon-limited resistivity, in the DFT code (5 atoms): 51 s on one H100."]}